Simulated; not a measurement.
{"material": "amorphous Hf₈₀Y₁₁Ti₉ oxide", "nominal_atomic_percent": {"Hf": 27.16, "O": 66.04, "Ti": 3.06, "Y": 3.74}, "how_its_cells_were_made": "The learned potential PET-MAD-S 1.6 cooled 6 melts of about 101 atoms (starting temperature 4300 to 4500 K) at 94 to 99 K/ps, with its pressure corrected to DFT's, to 45% of their starting temperature, and then to 300 K in a few ps. VASP, in r²SCAN+rVV10 without spin, then relaxed each glass's atoms and volume at 0 K. Springs kept the hot anions from pairing. So fast a quench leaves more disorder than a real glass has, and the composition may really crystallise or unmix.", "cell": "Number 5 of 6. One cell's values scatter about the glass's.", "atoms_in_the_cell": {"Hf": 28, "O": 68, "Ti": 3, "Y": 4}, "structure": {"method": "A learned potential's quench, last relaxed in r²SCAN+rVV10 by our DFT code.", "cubic_cell_side_angstrom": 10.812, "positions_angstrom": {"Hf": [[4.13, 4.36, 3.84], [7.39, 5.83, 8.81], [9.56, 8.19, 0.13], [9.19, 7.29, 3.46], [1.67, 10.28, 6.48], [9.83, 2.19, 5.72], [7.6, 2.44, 8.69], [5.08, 2.54, 0.77], [9.48, 4.88, 0.39], [1.57, 7.29, 1.69], [2.47, 1.92, 9.01], [9.1, 7.85, 7.29], [3.83, 10.22, 1.09], [3.93, 8.85, 4.01], [2.34, 3.69, 6.33], [0.41, 4.29, 3.46], [1.42, 9.5, 9.74], [7.89, 2.55, 2.98], [6.48, 6.56, 5.43], [1.73, 3.92, 0.65], [6.58, 5.61, 2.21], [9.51, 0.06, 8.73], [4.09, 8.04, 7.69], [4.31, 6.8, 10.73], [1.52, 6.9, 5.39], [7.58, 9.86, 5.21], [10.4, 1.37, 0.8], [6.46, 9.6, 9.4]], "O": [[6.41, 4.16, 7.88], [3.62, 2.69, 4.96], [5.48, 6.65, 7.33], [5.58, 10.62, 0.12], [5.22, 6.1, 3.74], [7.72, 5.98, 3.83], [5.16, 9.39, 2.49], [3.74, 1.33, 1.69], [1.26, 2.86, 7.77], [10.04, 8.82, 8.91], [5.91, 8.41, 5.06], [2.13, 5.58, 6.89], [8.06, 3.19, 6.29], [8.4, 7.86, 5.34], [5.27, 9.77, 7.49], [3.37, 10.48, 5.21], [9.06, 1.57, 10.09], [0.72, 3.28, 5.22], [5.97, 0.2, 5.01], [10.58, 8.35, 2.15], [2.36, 5.12, 4.48], [6.34, 1.64, 2.07], [3.39, 3.19, 10.49], [6.36, 3.37, 4.14], [6.16, 2.4, 9.99], [2.13, 8.66, 8.02], [5.02, 4.23, 1.92], [0.03, 6.95, 6.95], [8.36, 4.18, 9.62], [2.79, 5.79, 0.82], [10.7, 6.19, 4.24], [8.01, 6.05, 6.95], [3.32, 7.88, 5.82], [7.43, 0.31, 8.63], [5.83, 1.82, 7.08], [9.45, 1.68, 7.59], [7.44, 7.96, 8.63], [0.66, 0.96, 2.49], [2.93, 8.42, 0.54], [2.19, 3.46, 2.62], [10.63, 10.26, 10.81], [3.15, 0.76, 7.39], [9.46, 3.39, 3.96], [8.73, 0.79, 4.71], [3.39, 6.35, 8.88], [2.81, 0.04, 10.15], [0.45, 5.6, 1.78], [8.68, 6.63, 1.49], [10.49, 3.36, 1.48], [3.71, 3.46, 7.92], [8.36, 9.28, 3.35], [0.61, 0.72, 5.36], [5.91, 7.01, 1.06], [7.96, 9.38, 0.06], [2.5, 7.47, 3.44], [0.75, 7.66, 10.54], [0.44, 4.73, 10.11], [0.78, 8.91, 5.21], [2.67, 9.97, 2.79], [5.56, 5.46, 9.74], [8.83, 9.84, 6.84], [8.86, 0.94, 2.1], [4.8, 8.4, 9.59], [0.78, 0.08, 8.29], [5.03, 4.76, 5.86], [9.2, 6.5, 9.79], [7.86, 4.06, 1.6], [1.14, 2.12, 10.54]], "Ti": [[4.68, 4.97, 8.06], [4.81, 0.42, 6.45], [6.3, 3.26, 6.03]], "Y": [[2.53, 1.28, 3.52], [10.46, 10.34, 3.64], [1.06, 6.24, 8.72], [7.04, 10.39, 1.79]]}}, "density": {"method": "The volume that VASP's r²SCAN+rVV10 gave after the learned potential's quench.", "known_error": "It was 4% from the measured density (root mean square) in 45 oxide glasses and dense films.", "g_per_cm3": 8.65}, "thermal_conductivity": {"method": "Calculated by the harmonic theory of Allen and Feldman, in r²SCAN+rVV10 without spin, by our plane-wave PAW DFT code. That relaxed the cell's atoms again at its volume, to 0.003 eV/Å, and found its force constants by perturbation theory, at 500 eV and Γ. They were interpolated to 4×4×4 wavevectors, with the long-ranged forces of the Born charges. A mode's diffusivity sums its couplings to the others by the heat flux, and we gave that sum's delta function a Gaussian's standard deviation of 1.1 meV, which is four spacings of the lower half of the modes. The modes have Bose–Einstein statistics, and the structure is frozen at every temperature. Anharmonicity, the long free paths of sound waves, any electrons' heat and a film's interfaces are left out.", "known_error": "It usually reads low, and it failed its check on films. For about 55 bulk oxide glasses at room temperature, it gave a median 0.8 of the measured value, and 0.65 to 1.1 for eight in ten. About a quarter of those were measured as diffusivities, which we multiplied by our own heat capacities. For 19 oxide and nitride films the median was 0.8 too, but that range was 0.5 to 1.6, and it predicted the changes between one laboratory's films no better than assuming none. In–Zn and In–Ga–Zn oxides read 0.45 to 0.75, and no oxide of Hf or Zr could be checked. Other temperatures are nearly unchecked, and the cold values can be much lower still, as Si₃N₄'s was at 100 K.", "at_300_k_w_per_m_k": 0.867, "along_x_y_and_z_at_300_k_w_per_m_k": [0.872, 0.824, 0.905], "by_temperature_w_per_m_k": {"100 K": 0.43, "150 K": 0.59, "200 K": 0.713, "250 K": 0.802, "300 K": 0.867, "400 K": 0.948, "500 K": 0.992, "600 K": 1.02}}, "dielectric_response": {"method": "Perturbation theory in r²SCAN+rVV10 by our DFT code, on a shifted 2×2×2 mesh, with the ions' part from the harmonic modes at Γ. One soft mode can dominate that part in a cell.", "known_error": "These weren't themselves checked against measurements. In 356 oxide cells both constants were a median 2% above those of a method in VASP, whose static constant erred by about 25% against measured oxides. That one was 1.6 to 1.8 times too high for five of nine films with much La or Zr, and only 0.4 to 0.6 of the four highest measured constants, those of Nb₂O₅, SrTa₂O₆, LaLuO₃ and a bismuth borate.", "electronic_dielectric_constant": 4.46, "static_dielectric_constant": 20.1, "mean_born_charges_e": {"Hf": 5.03, "O": -2.51, "Ti": 4.66, "Y": 3.9}}, "run_times": ["r²SCAN+rVV10 relaxation, perturbation theory with a field and Allen–Feldman sums in our DFT code (103 atoms): 1,112 s on 16 vCPUs (AMD EPYC)."]}